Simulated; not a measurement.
{"formula": "CrMnBeAl", "space_group": "F-43m", "property": "magnetic ground state among collinear orders", "method": {"name": "r²SCAN", "program": "dft", "known_error": "On metals of V to Ni other than oxides and halides in our tests, it told rightly whether a magnet has a net moment or is an antiferromagnet in 82 of 96, made strong magnets' net moments 14% too large on average, and gave moments to 13 of 22 that have no magnetic order. Its competing phases and elements may have used any of our builds. Put on one zero, their energies agreed within 0.13 meV per atom in nine of ten, but about one magnetic run in fifty ended in another state."}, "notes": ["The moments are spins alone, and a site's is that within a sphere whose radius is about 0.4 of its atom's shortest bond.", "The polarisation is averaged over about 0.1 eV, and is negative since it favours the spin of the negative moments.", "r²SCAN puts the magnetic metals Cr, Fe and Co too low in energy beside many of their compounds, so one that has been made can seem unstable, most of all where that element is among its competing phases.", "r²SCAN can give a metal moments that are too large, or that the real one lacks, and can choose the wrong order."], "caution": "Some of these results are doubtful; see the notes after them.", "structure": {"cell": {"a": 5.767}, "sites": [["Cr", "4a", 0, 0, 0], ["Mn", "4c", 0.25, 0.25, 0.25], ["Be", "4d", 0.75, 0.75, 0.75], ["Al", "4b", 0.5, 0.5, 0.5]], "relaxed_in": "r²SCAN", "starting_structure": "a calculated one from the Open Quantum Materials Database"}, "values": {"magnetic_order": "ferrimagnetic", "kind_of_order_is_decided_in_this_method": true, "net_moment_μB_per_formula_unit": 0.0, "site_moments_μB": {"Cr": 2.56, "Mn": -2.76, "Be": 0.07, "Al": -0.05}, "spin_polarisation_at_fermi_level_percent": -97, "whole_band_gap_of_the_insulating_spin_eV": 0.75, "list_of_orders": [{"order": "the ground state's order (spins opposed in all of the Cr–Mn pairs at 2.50 Å)", "energy_meV_per_magnetic_atom": 0}, {"order": "spins opposed in 3/4 of the Cr–Mn pairs at 2.50 Å (1.8 μB on Cr and 2.2 μB on Mn)", "energy_meV_per_magnetic_atom": 311}, {"order": "spins opposed in half of the Cr–Mn pairs at 2.50 Å (1.5 μB on Cr and 1.8 μB on Mn)", "energy_meV_per_magnetic_atom": 383}]}, "ground_state": {"method": "r²SCAN", "program": "dft", "energy_above_hull_meV_per_atom": 120}, "notes_on_the_results": {"notes": ["By their coarse meshes of k-points, the list's energies can be several meV off.", "Spins are opposed in all of the Cr–Mn pairs at 2.50 Å.", "This is the lowest state found from 20 collinear starts. The list's distances and energies, per Cr or Mn atom, are from rougher runs with fewer k-points, on one structure close to the final one. With the two compared states relaxed and with the full k-points, this state lies 289 meV per Cr or Mn atom below the state without moments.", "It is a half-metal, with its gap in the spin of the positive moments."]}}